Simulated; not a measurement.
{"formula": "Sb2(SO4)3", "space_group": "R-3c", "property": "Bader charges", "method": {"name": "r²SCAN, with Bader's analysis of the density", "program": "our DFT code", "known_error": "In our tests on over 100 crystals, our DFT code's and VASP's mean charges of an element differed by 0.01 e in the median, and by about 0.3 e at most, in perchlorates, where our DFT code's match a calculation with all the electrons."}, "notes": ["Sites are numbered by element in the order of the structure's list, and are given only where an element's atoms differ by 0.05 e or more.", "A Bader charge is not an oxidation state: in a salt it's usually smaller, and in an alloy it also counts how the atoms share the space.", "Our own script averages the atoms' charges, and gives any maximum of the density on a bond between two like atoms of a non-metal or metalloid to those atoms.", "The values leave out spin–orbit coupling.", "The remaining notes are on the crystal's structure and ground state.", "The gap in r²SCAN is typically 20 to 30% too narrow, by our tests.", "With spin–orbit coupling a gap in r²SCAN is usually too narrow, so it needn't be nearer the real one than the gap without."], "values": {"mean_charges_e": {"Sb": 2.17, "S": 4.08, "O": -1.38}, "charges_of_unlike_sites_e": {"O1": -1.41, "O2": -1.36}, "mean_basin_volumes_Å3": {"Sb": 19.0, "S": 3.6, "O": 16.2}}, "structure": {"cell": {"a": 9.269, "c": 20.336}, "sites": [["Sb", "12c", 0, 0, 0.1477], ["S", "18e", 0.3459, 0, 0.25], ["O", "36f", 0.0007, 0.2634, 0.1896], ["O", "36f", 0.0364, 0.1832, 0.5815]], "relaxed_in": "r²SCAN", "starting_structure": "a calculated one from the Alexandria database"}, "ground_state": {"method": "r²SCAN", "program": "our DFT code", "energy_above_hull_meV_per_atom": 18, "magnetic_order": "none"}, "notes_on_the_results": {"notes": ["The basins leave out 4% of the cell, where the density is under 0.001 electrons per bohr³.", "The remaining notes are on the crystal's structure and ground state.", "The crystal lies 18 meV per atom above another structure of this formula, one from OQMD in space group P2_1/c."]}, "run_times": {"this_property": ["Our DFT code, r²SCAN single point with Bader charges (34 atoms, 80 k-points): 34 s on 16 vCPUs (Intel Xeon)."]}}